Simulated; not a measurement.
{"formula": "BiNiSc2O6", "space_group": "R3", "property": "spontaneous polarisation and its reversal", "method": {"name": "r²SCAN+U (U = 2.4 eV on Ni), with a search for a non-polar structure from which the Berry phase could be followed, at 0 K", "program": "The DFT code, with our own scripts for that search", "known_error": "The error of these figures isn't known, since our tests against measurement counted no such run."}, "notes": ["References were sought only in the cell of the crystal's magnetic order. An antipolar order that needs a larger cell wasn't tried, and could lie far lower, even below the crystal.", "The values leave out spin–orbit coupling.", "The remaining notes are on the crystal's structure and ground state.", "In our tests on oxides of divalent Mn or Ni, the gap in r²SCAN with a U was mostly too narrow, by up to 1.8 eV.", "r²SCAN+U can choose the wrong magnetic order, or give one to a crystal that really has none."], "caution": "Some of these results are doubtful; see the notes after them.", "structure": {"cell": {"a": 5.413, "c": 14.401}, "sites": [["Bi", "3a", 0, 0, 0], ["Ni", "3a", 0, 0, 0.4884], ["Sc", "3a", 0, 0, 0.2792], ["Sc", "3a", 0, 0, 0.7883], ["O", "9b", 0.0058, 0.6986, 0.886], ["O", "9b", 0.0279, 0.3, 0.389]], "relaxed_in": "r²SCAN+U (U = 2.4 eV on Ni)", "starting_structure": "a calculated one from the Alexandria database"}, "values": {"spontaneous_polarisation_μC_per_cm2": null, "switching_barrier_upper_bound_meV_per_atom": null, "polar_well_depth_upper_bound_meV_per_atom": null, "ideal_switching_field_upper_bound_MV_per_cm": null}, "ground_state": {"method": "r²SCAN+U", "program": "dft", "energy_above_hull_meV_per_atom": 114, "magnetic_order": "antiferromagnetic"}, "notes_on_the_results": {"notes": ["No polarisation or barrier is given. The reference is a non-polar structure halfway to the reversed crystal, but it came out with no gap, or one under 0.15 eV, which in a magnet may be a failing of the calculation. Each atom is taken straight to a nearby place of its kind in the reversed copy, so routes on which a group turns far, and most on which layers slide, aren't tried.", "Relaxed with its symmetry held, the reference has space group R-3, and came out 39.2 meV per atom above the crystal.", "With its own axes and origin, it has a = 5.332 Å and c = 15.972 Å, with Bi at 3a (0, 0, 0), Ni at 3b (0, 0, 0.5), Sc at 6c (0, 0, 0.1935) and O at 18f (0.0183, 0.3142, 0.0986).", "Another reference, in space group R32, lies 172 meV per atom above the crystal. It gives no polarisation, since its moments aren't the crystal's.", "The lowest reference did relax, but we give no depth for the polar well where a calculation on its route failed or is in doubt.", "With a U this crystal's electrons have several states, which weren't searched again in the reference. That could therefore lie lower, so its energy, the well's depth and the field aren't given as values. Where a reference slides back into the crystal, it is relaxed again from a symmetric filling of the orbitals, which can leave it tens of meV per atom too high."]}, "run_times": {"this_property": ["r²SCAN+U relaxation, 4 runs (20 atoms, spin-polarised): from 28 s (196 k-points, 2 steps) to 95 s (81 k-points, 9 steps) on 16 vCPUs, summing to 3.5 min.", "r²SCAN+U single point, 3 runs (20 atoms, spin-polarised): from 25 s to 44 s (both of those: 196 k-points) on 16 vCPUs (Intel Xeon), summing to 98 s.", "r²SCAN+U single point with band energies, 3 runs (20 atoms, 196 k-points, spin-polarised): from 35 s (bands at 7 k-points) to 1.9 min (bands at 99 k-points) on 16 vCPUs, summing to 3.9 min.", "Together these used 2.4 vCPU-hours."]}}